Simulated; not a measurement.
{"film": "amorphous In–Zn oxide (In:Zn = 1:3)", "defect": "one added H", "method": "Plane-wave PAW DFT in VASP 6.6.1, with the potentials In_d, Ga_d_GW, Zn, O and H, at 450 eV, in a periodic amorphous cell of about 72 metal atoms, made self-consistent at the one k-point (¼, ¼, ¼). Each run begins with a rough one in PBEsol, which in a charged cell gives a BRMIX warning, as it starts from neutral atoms. Every run is a single point at a structure that r²SCAN relaxed in our DFT code, in a cell that a learned potential had quenched. A defect's structure is a minimum from a search about one site. It needn't be the lowest there, nor its charge the stable one. The cell has one defect for about 100 O, and a uniform background cancels any charge. Its O are matched to the perfect film's by the least movement, which also names any vacant site, and a distance from the defect is from the nearest of that site and its H. The O K edge is the absorption of X-rays by one O's 1s electron, in the dipole approximation, as the mean of three polarisations. The cell is made self-consistent, without spin, with a whole 1s electron or half of one taken from that O and from the cell, in the meta-GGA r²SCAN or LAK. With that density held, the empty levels are found at four special k-points. A line's energy is its level, plus the cost in total energy of the whole hole in the same functional, plus one constant for each method, which puts crystalline ZnO's highest peak at 537.6 eV, the median of seven published spectra, which span 1.1 eV. Lines are Gaussians, 1 eV wide at half height, and there are no vibrations or excitations of a second electron. Everything is for 528 to 548 eV. The edge is where the cross-section first reaches 0.25 Mb, the mean energy is weighted by it, and a peak is a maximum that stands out by 3% of the highest. An initial-state shift is the depth of r²SCAN's 1s level with no hole, less the mean in the perfect cell. For that, the levels of the half of the atoms that lie furthest from the defect are aligned with the perfect cell's. The O is the hydroxyl's, or at a vacancy the one within 4 Å whose level the vacancy changes most, up or down. It's compared with the O at the same site of the perfect film. A film's spectrum would be the mean over all its O. The initial-state shifts aren't corrected for the charged defect's periodic images or background. In, Ga and Zn count as bonded to O within 2.65, 2.35 and 2.5 Å, and to H within 2.45, 2.2 and 2.25, and H to O within 1.3.", "film's_making": "The film is modelled by 7 cubic, periodic and stoichiometric cells of 153 atoms, with no surface and no hydrogen of their own. A learned potential cooled each from a melt, at 30 K/ps from 1,900 to 700 K, at no pressure. Most compositions were cooled more slowly, but those like this one then tend to crystallise. 3 more of this film's cells were dropped for beginning to crystallise. r²SCAN relaxed the cells to zero pressure, though a cube keeps a shear stress of about 1 GPa, and aged them: it put a vacancy (neutral, and +2) or a proton at each O, or a hydride beside each metal atom, relaxed, undid that and relaxed again, and kept any form that was over 0.04 eV lower with no O–O or metal–metal bond. A wider search can still find lower ones. A sputtered or ALD film isn't made so, and its structure may differ.", "known_errors": "At three sites in r²SCAN with a whole hole, a 3×3×3 mesh in place of the four k-points changed the cross-section by 1% on average, and moved the edge and peaks by at most 0.1 eV, though a faint peak can come or go. No larger cell was tried, and no second code has repeated a spectrum.", "lab_check": "Six measured peaks of crystalline β-Ga₂O₃, In₂O₃ and Mg(OH)₂ were compared with our nearest ones. On the scale that we had fixed beforehand, from the highest peaks of ZnO and MgO, r²SCAN's with a whole hole were 1.0 eV off on average, or 30% of the peaks' spacing, which misses our bar of 15%. That matched different peaks of MgO, so after seeing the spectra we set the scale here on ZnO alone. On it the miss is 0.5 eV (15%) with a whole hole in either functional, which is no fresh test. Half a hole does as well on the oxides, but gives no separate first peak in the hydroxide. The heights weren't checked, and we found no measured spectrum of a film like these or of a defect.", "series": "O K edges: added H atoms in amorphous In–Zn oxide (In:Zn = 1:3)", "cell": {"name": "cell 4, site 77, from a later search", "atoms_with_no_defect": "In18 Zn54 O81", "side_Å": 12.36, "film's_density_g/cm³": 6.03}, "charge": "+1", "hydrogen_is": "a hydroxyl", "atoms_within_4_Å_of_the_defect_or_described_below,_by_their_numbers_in_this_cell,_xyz_in_Å": "H 153: 0.00 0.00 0.00; O 130: 0.66 -0.23 -0.76; O 127: -0.93 0.58 0.98; Zn 55: -0.45 0.28 -2.34; Zn 20: 0.32 -2.16 -1.07; Zn 29: 0.55 1.60 1.81; Zn 50: 2.45 0.41 -0.18; O 77: 1.29 -1.84 1.45; In 8: -2.57 1.47 0.08; Zn 68: -1.76 -0.43 2.39; O 90: -2.35 0.71 -1.94; O 131: -0.84 -1.58 -2.69; O 103: 2.66 1.08 1.75; O 79: -1.55 3.17 -0.52; O 129: 0.86 3.32 1.03; O 81: 0.46 0.68 3.52; O 125: -1.02 -3.46 -0.48; In 12: 2.15 -0.62 2.90; O 140: 0.25 1.84 -3.16; O 88: 2.88 2.04 -1.07; O 136: 3.52 -1.21 -0.28; Zn 41: -0.29 3.33 -1.98; Zn 24: 2.68 -2.86 0.54", "about_this_form": ["The film doesn't go back once this defect is undone, so its changes include a lasting rearrangement."], "O": "atom 130", "is": "a hydroxyl's O", "neighbours_(and_how_many_O_each_metal_has)": "Zn at 1.99 Å (4 O), Zn at 1.99 Å (4 O), Zn at 1.99 Å (4 O); H at 1.033 Å", "from_the_defect_Å": 1.03, "in_the_perfect_film": "Zn at 1.96 Å (4 O), Zn at 1.98 Å (4 O), Zn at 2.00 Å (4 O), Zn at 2.00 Å (4 O)", "moved_from_there_Å": 0.49, "initial-state_shift_in_r²SCAN_eV": 0.34, "of_which_the_change_from_the_perfect_film_eV": 0.53, "absorption_in_the_perfect_film": {"cross-section_in_Mb_at_every_0.5_eV_from_528_eV": {"r²SCAN, whole hole": "0.00 0.00 0.00 0.00 0.00 0.01 0.04 0.09 0.18 0.31 0.54 0.76 0.92 1.04 1.10 1.06 0.92 0.89 0.87 0.81 0.75 0.75 0.70 0.56 0.45 0.46 0.48 0.45 0.40 0.36 0.37 0.41 0.41 0.38 0.36 0.33 0.31 0.33 0.37 0.36 0.34", "r²SCAN, half a hole": "0.00 0.00 0.00 0.00 0.02 0.05 0.08 0.14 0.21 0.33 0.47 0.61 0.78 1.01 1.15 1.13 1.02 1.02 1.10 1.05 1.02 1.01 0.85 0.68 0.63 0.64 0.63 0.56 0.47 0.47 0.51 0.51 0.50 0.47 0.41 0.37 0.37 0.41 0.41 0.38 0.42", "LAK, whole hole": "0.00 0.00 0.00 0.00 0.00 0.02 0.04 0.10 0.19 0.34 0.56 0.77 0.91 1.01 1.06 1.01 0.88 0.86 0.83 0.77 0.71 0.73 0.68 0.54 0.43 0.44 0.46 0.44 0.39 0.35 0.36 0.39 0.39 0.37 0.35 0.32 0.30 0.32 0.36 0.35 0.33"}, "peaks_in_eV_(and_Mb)": {"r²SCAN, whole hole": "535.1 (1.10), 540.9 (0.48), 543.7 (0.42), 547.1 (0.37)", "r²SCAN, half a hole": "535.2 (1.16), 537.1 (1.10), 543.3 (0.52), 546.7 (0.42)", "LAK, whole hole": "535.0 (1.06), 540.9 (0.46), 543.7 (0.40), 547.1 (0.36)"}, "edge_eV": {"r²SCAN, whole hole": 532.29, "r²SCAN, half a hole": 532.17, "LAK, whole hole": 532.22}, "mean_energy_eV": {"r²SCAN, whole hole": 538.56, "r²SCAN, half a hole": 538.82, "LAK, whole hole": 538.51}}, "absorption_with_the_defect": {"cross-section_in_Mb_at_every_0.5_eV_from_528_eV": {"r²SCAN, whole hole": "0.00 0.00 0.00 0.00 0.00 0.00 0.00 0.01 0.02 0.06 0.12 0.22 0.38 0.59 0.77 0.84 0.81 0.77 0.75 0.74 0.70 0.69 0.78 1.06 1.54 1.69 1.34 0.93 0.66 0.54 0.47 0.40 0.37 0.37 0.36 0.33 0.32 0.32 0.33 0.36 0.38", "r²SCAN, half a hole": "0.00 0.00 0.00 0.00 0.00 0.00 0.01 0.03 0.05 0.09 0.15 0.23 0.34 0.49 0.66 0.75 0.75 0.76 0.77 0.77 0.72 0.73 0.81 0.87 0.85 0.87 1.15 1.53 1.58 1.29 0.97 0.74 0.61 0.55 0.48 0.43 0.41 0.41 0.43 0.44 0.42", "LAK, whole hole": "0.00 0.00 0.00 0.00 0.00 0.00 0.00 0.01 0.02 0.05 0.12 0.21 0.37 0.59 0.77 0.83 0.80 0.75 0.73 0.71 0.68 0.67 0.76 1.06 1.53 1.66 1.30 0.90 0.64 0.52 0.46 0.40 0.37 0.36 0.35 0.33 0.32 0.32 0.32 0.35 0.38"}, "peaks_in_eV_(and_Mb)": {"r²SCAN, whole hole": "535.5 (0.84), 540.4 (1.71)", "r²SCAN, half a hole": "537.2 (0.78), 541.8 (1.61)", "LAK, whole hole": "535.5 (0.83), 540.3 (1.69)"}, "edge_eV": {"r²SCAN, whole hole": 533.62, "r²SCAN, half a hole": 533.58, "LAK, whole hole": 533.63}, "mean_energy_eV": {"r²SCAN, whole hole": 539.84, "r²SCAN, half a hole": 540.43, "LAK, whole hole": 539.83}}, "change_from_the_perfect_film_eV": {"edge": {"r²SCAN, whole hole": 1.32, "r²SCAN, half a hole": 1.4, "LAK, whole hole": 1.41}, "mean energy": {"r²SCAN, whole hole": 1.27, "r²SCAN, half a hole": 1.62, "LAK, whole hole": 1.32}}, "run_times": ["r²SCAN ground state, with core levels and field gradients, in VASP, 2 runs (153 to 154 atoms): 417 to 422 s each on 16 vCPUs (AMD EPYC, Intel Xeon).", "r²SCAN single point with a core hole, and its absorption at that density, in VASP, 2 runs (153 to 154 atoms): 1,534 to 1,770 s each on 16 vCPUs (AMD EPYC).", "r²SCAN single point with half a core hole, and its absorption at that density, in VASP, 2 runs (153 to 154 atoms): 1,564 to 1,845 s each on 16 vCPUs (AMD EPYC).", "LAK single point with a core hole, and its absorption at that density, in VASP, 2 runs (153 to 154 atoms): 1,393 to 1,527 s each on 16 vCPUs (AMD EPYC).", "LAK ground state, with core levels and field gradients, in VASP, 2 runs (153 to 154 atoms): 448 to 458 s each on 16 vCPUs (AMD EPYC)."]}